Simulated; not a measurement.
{"formula": "RbGa3S5", "space_group": "P2_1/c", "property": "Bader charges", "method": {"name": "r²SCAN+rVV10, with Bader's analysis of the density", "program": "our DFT code", "known_error": "In our tests on over 100 crystals, our DFT code's and VASP's mean charges of an element differed by 0.01 e in the median, and by about 0.3 e at most, in perchlorates, where our DFT code's match a calculation with all the electrons."}, "notes": ["A Bader charge is not an oxidation state: in a salt it's usually smaller, and in an alloy it also counts how the atoms share the space.", "Our own script averages the atoms' charges, and gives any maximum of the density on a bond between two like atoms of a non-metal or metalloid to those atoms.", "The remaining notes are on the crystal's structure and ground state.", "The gap in r²SCAN+rVV10 is typically 20 to 30% too narrow, by our tests."], "structure": {"cell": {"a": 7.129, "b": 12.661, "c": 10.056, "beta": 101.97}, "sites": [["Rb", "4e", 0.1598, 0.1093, 0.4071], ["Ga", "4e", 0.2043, 0.0833, 0.8994], ["Ga", "4e", 0.2854, 0.666, 0.6243], ["Ga", "4e", 0.442, 0.6011, 0.2994], ["S", "4e", 0.057, 0.6405, 0.7461], ["S", "4e", 0.1868, 0.5999, 0.4079], ["S", "4e", 0.2814, 0.17, 0.0949], ["S", "4e", 0.3461, 0.6624, 0.0876], ["S", "4e", 0.4372, 0.0821, 0.7636]], "relaxed_in": "r²SCAN+rVV10", "starting_structure": "a calculated one from the Materials Project"}, "values": {"mean_charges_e": {"Rb": 0.86, "Ga": 1.31, "S": -0.96}, "mean_basin_volumes_Å3": {"Rb": 29.8, "Ga": 12.4, "S": 31.0}}, "ground_state": {"method": "r²SCAN+rVV10", "program": "our DFT code", "energy_above_hull_meV_per_atom": 0, "magnetic_order": "none"}, "run_times": {"this_property": ["Our DFT code, r²SCAN+rVV10 single point with Bader charges (36 atoms, 48 k-points): 35 s on 16 vCPUs (AMD EPYC)."]}}